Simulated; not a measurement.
{"formula": "Zr6NiS2", "space_group": "P-62m", "property": "optical response and colour of a metal", "method": {"name": "r²SCAN", "program": "dft", "known_error": "In our tests on 21 metals, its reflectance near 633 nm missed the measured one by 4 percentage points in the median, but by 19 to 28 in copper, TiN and AuAl₂, and in an earlier test by 38 in VN."}, "notes": ["The spectrum is that of independent particles, without local fields or spin–orbit coupling. The free electrons' damping isn't calculated, but taken as 0.1 eV. The transitions between bands are smeared by 0.1 eV, and their lifetimes, which would smooth peaks and dips, are left out.", "A reflectance is a flat surface's at normal incidence, and the colour is that of its mirror reflection in daylight. They and ε are means over polarisations. The film is free-standing and has that mean ε, and the sunlight is AM1.5G. The sphere is far smaller than the wavelength, and a value for a range is a mean over photon energy.", "The lowest plasmon is taken as the first energy at which ε₁ rises through zero with an ε₂ under 2, or under 5 if that zero is sharp. The strongest peak of energy loss can lie far higher. Over 8 eV ε₁ often grazes zero, so the plasmon can be many eV wide, and another zero could have counted. Its energy hasn't been tested against measurement."], "caution": "The crystal's structure or ground state is in some doubt; see the notes after the results.", "structure": {"cell": {"a": 7.285, "c": 3.606}, "sites": [["Zr", "3f", 0.4183, 0, 0], ["Zr", "3g", 0.7492, 0, 0.5], ["Ni", "1a", 0, 0, 0], ["S", "2d", "1/3", "2/3", 0.5]], "relaxed_in": "r²SCAN", "starting_structure": "a calculated one from the Alexandria database"}, "values": {"unscreened_plasma_energy_of_free_electrons_eV": 3.02, "least_unscreened_plasma_energy_over_polarisations_eV": 1.54, "polarisation_of_plasmon_and_onset": "along c", "lowest_plasmon_eV": 12.53, "interband_onset_eV": null, "reflectance_percent": {"450 nm": 53, "550 nm": 57, "633 nm": 58, "650 nm": 58}, "permittivity_at_633_nm": {"ε1": -0.88, "ε2": 25}, "interband_ε2": {"0.5 eV": 64, "0.75 eV": 46, "1 eV": 42, "1.25 eV": 40, "1.5 eV": 35, "2 eV": 25, "3 eV": 14, "5 eV": 9.0}, "plasmonic_quality_−ε1/ε2_at_633_nm": 0.03, "colour_CIELAB": {"L*": 80, "a*": 0, "b*": 4, "C*": 4}, "sunlight_absorbed_by_an_opaque_piece_percent": 40, "daylight_through_a_10_nm_film_percent": 21, "width_of_hyperbolic_range_eV": 0.0, "absorption_of_a_small_sphere_in_water_um2_per_um3": {"400 to 700 nm": 14, "700 to 1350 nm": 3.8}, "mean_interband_ε2_from_800_to_2500_nm": 43}, "ground_state": {"method": "r²SCAN", "program": "dft", "energy_above_hull_meV_per_atom": 83, "magnetic_order": "none"}, "notes_on_the_results": {"notes": ["The free electrons' plasma energy is 3.02 eV (1.5 across c and 4.8 along c). The plasmon is given for light polarised along c, where the crystal conducts best. That polarisation's ε₁ first rises through zero at 0.79 eV, but with an ε₂ of 47 that is too damped to count as a plasmon. The lowest zero that is sharp, or has little loss, is the plasmon at 12.53 eV.", "For light polarised along c, the ε₂ of the transitions between bands is already over 1 at 0.3 eV, the lowest energy that is looked at, so no onset is given. A clear window, in which it stays under 1 just above the plasmon, is looked for only where the plasmon lies under 5 eV.", "At 633 nm, by axis, ε is 2.9 + 23i across c and −8.5 + 29i along c. Depending on the polarisation, it reflects 54% across c and 65% along c, a contrast of 11 points.", "The absorption of a small sphere of it in water has no strong, clear peak between 0.5 and 5 eV, but rises to 57 μm² per μm³ by 5 eV. The sphere's plasmon needs ε₁ near −3.5 and a small ε₂.", "From 1.73 eV to 2.58 eV, ε₁ is negative for one polarisation and positive for another, and that is the widest of several such stretches. But to count as hyperbolic it has to be larger in size than ε₂ in both, and no such range is 0.05 eV wide. Within that stretch it comes nearest at 2.04 eV, where ε is 3.3 + 23i across c and −12 + 26i along c.", "The remaining notes are on the crystal's structure and ground state.", "The crystal lies 83 meV per atom above another structure of this formula, one built by analogy with a form of Zr₆FeS₂, in space group Pnnm."]}, "run_times": {"this_property": ["r²SCAN single point with independent-particle optics (9 atoms, 432 k-points, 136 bands, k·p interpolation between the k-points): 70 s on 4 vCPUs (AMD EPYC)."]}}